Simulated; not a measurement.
{"formula": "C8H8ClNO2", "space_group": "P2_1", "property": "band gap", "method": {"name": "HSE06, without phonons or spin–orbit coupling, but for the values that name the coupling", "program": "dft", "known_error": ""}, "notes": ["HSE06's band edges were sought on its k-mesh, at points where the ground state's bands lie at or near their edges, and where its own levels pointed to a narrower gap. So a place that symmetry doesn't fix is usually taken from those bands, and is only rough.", "Coordinates of k are in the reciprocal axes of the conventional cell."], "structure": {"cell": {"a": 3.75, "b": 9.001, "c": 11.632, "beta": 96.7}, "sites": [["C", "2a", 0.006, 0, 0.2068], ["C", "2a", 0.0466, 0.9204, 0.3105], ["C", "2a", 0.1046, 0.9363, 0.1078], ["C", "2a", 0.1748, 0.7772, 0.3135], ["C", "2a", 0.2483, 0.7917, 0.1078], ["C", "2a", 0.2761, 0.7103, 0.2131], ["C", "2a", 0.4131, 0.5582, 0.2184], ["C", "2a", 0.4842, 0.8413, 0.6696], ["H", "2a", 0.0658, 0.997, 0.027], ["H", "2a", 0.1061, 0.611, 0.7964], ["H", "2a", 0.2014, 0.7151, 0.3936], ["H", "2a", 0.1946, 0.8404, 0.6711], ["H", "2a", 0.383, 0.8105, 0.945], ["H", "2a", 0.3868, 0.2722, 0.2605], ["H", "2a", 0.4908, 0.6424, 0.0128], ["H", "2a", 0.4487, 0.3022, 0.4136], ["O", "2a", 0.3827, 0.4908, 0.3195], ["O", "2a", 0.4567, -0.0054, 0.8603], ["N", "2a", 0.3398, 0.7354, 0.0067], ["Cl", "2a", 0.0705, 0.5027, 0.5639]], "relaxed_in": "r²SCAN+rVV10", "starting_structure": "a measured one from the Crystallography Open Database"}, "values": {"band_gap_eV": 3.4, "gap_type": "indirect", "valence_top_at": "near k = (0.37, 0, −0.11)", "conduction_bottom_at": "near k = (0, 0.33, 0)", "least_direct_gap_eV": 3.59, "least_direct_gap_at": "Γ", "band_gap_with_spin_orbit_eV": 3.4}, "ground_state": {"method": "r²SCAN+rVV10", "program": "dft", "energy_above_hull_meV_per_atom": 255, "band_gap_eV": 2.64, "magnetic_order": "none"}, "notes_on_the_results": {"notes": ["Spin–orbit coupling doesn't change the gap in r²SCAN on this structure, and so is taken not to change HSE06's.", "The remaining notes are on the crystal's structure and ground state.", "Its volume ends 9% smaller than in the measured structure from which it began. The calculation leaves out thermal and zero-point expansion."]}, "run_times": {"this_property": ["HSE06 single point with band energies (40 atoms, 24 k-points, bands at 6 k-points): 35 s on 16 vCPUs (AMD EPYC).", "r²SCAN single point (40 atoms, 24 k-points): 14 s on 4 vCPUs (AMD EPYC).", "r²SCAN single point (40 atoms, 120 k-points): 12 s on 16 vCPUs (AMD EPYC).", "r²SCAN single point with band energies, 2 runs (40 atoms, 24 k-points): 10 s (bands at 25 k-points) and 21 s (bands at 88 k-points) on 16 vCPUs.", "r²SCAN+SOC single point with band energies (40 atoms, 24 k-points, with a search for the band edges over many further k-points): 1.9 min on 16 vCPUs (AMD EPYC).", "Together these used 52 vCPU-minutes.", "Of these, the runs added for a study of the band edges with spin–orbit coupling (methods run: r²SCAN, r²SCAN+SOC) used 43 vCPU-minutes.", "A calculation may also rest on runs that weren't added for it."]}}